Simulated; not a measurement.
{"formula": "Y8IrPd2", "space_group": "C2/m", "property": "Bader charges", "method": {"name": "r²SCAN, with Bader's analysis of the density", "program": "our DFT code", "known_error": "In our tests on over 100 crystals, our DFT code's and VASP's mean charges of an element differed by 0.01 e in the median, and by about 0.3 e at most, in perchlorates, where our DFT code's match a calculation with all the electrons."}, "notes": ["Sites are numbered by element in the order of the structure's list, and are given only where an element's atoms differ by 0.05 e or more.", "A Bader charge is not an oxidation state: in a salt it's usually smaller, and in an alloy it also counts how the atoms share the space.", "Our own script averages the atoms' charges, and gives any maximum of the density on a bond between two like atoms of a non-metal or metalloid to those atoms.", "Electrons between the atoms, as in an electride, count as an atom's unless the density has a maximum there.", "The values leave out spin–orbit coupling."], "caution": "The crystal's structure or ground state is in some doubt; see the notes after the results.", "values": {"mean_charges_e": {"Y": 1.17, "Ir": -3.61, "Pd": -2.89}, "charges_of_unlike_sites_e": {"Y1": 0.89, "Y2": 1.36, "Y3": 1.2, "Y4": 1.25}, "mean_basin_volumes_Å3": {"Y": 20.7, "Ir": 45.1, "Pd": 38.8}}, "structure": {"cell": {"a": 17.363, "b": 5.118, "c": 6.739, "beta": 105.81}, "sites": [["Y", "4i", 0.0892, 0, 0.4365], ["Y", "4i", 0.1648, 0, 0.9734], ["Y", "4i", 0.297, 0, 0.6807], ["Y", "4i", 0.4662, 0, 0.2059], ["Ir", "2a", 0, 0, 0], ["Pd", "4i", 0.3115, 0, 0.2794]], "relaxed_in": "r²SCAN", "starting_structure": "a calculated one from the Alexandria database"}, "ground_state": {"method": "r²SCAN", "program": "our DFT code", "energy_above_hull_meV_per_atom": 54, "magnetic_order": "ferromagnetic"}, "notes_on_the_results": {"notes": ["The remaining notes are on the crystal's structure and ground state.", "DFT often gives a metal weak moments that the real one lacks, so this one's may not be real."]}, "run_times": {"this_property": ["Our DFT code, r²SCAN single point with Bader charges (11 atoms, 360 k-points, spin-polarised): 66 s on 16 vCPUs (AMD EPYC)."]}}